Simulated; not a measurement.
{"formula": "Rb3Na3MgBr8", "space_group": "R-3m", "property": "electric field gradients and quadrupole couplings", "method": {"name": "r²SCAN+rVV10", "program": "dft", "known_error": "In our tests on 74 crystals, 83 quadrupole couplings of various elements lay typically 10% from the measured ones, and within 25% four times in five, though small ones can be far off."}, "notes": ["The gradients are for atoms at rest. Vzz is the tensor's principal value of largest size. A coupling is the size of eQVzz/h, for the isotope's tabulated quadrupole moment Q (Stone, IAEA, INDC(NDS)-0833, 2021). A site's number counts its element's sites in the structure's order.", "The remaining notes are on the crystal's structure and ground state.", "The gap of a halide in r²SCAN+rVV10 is typically 25 to 35% too narrow, by our tests."], "structure": {"cell": {"a": 8.559, "c": 23.374}, "sites": [["Rb", "9d", 0.5, 0, 0.5], ["Na", "9e", 0.5, 0, 0], ["Mg", "3a", 0, 0, 0], ["Br", "6c", 0, 0, 0.2637], ["Br", "18h", 0.1529, 0.8471, 0.0648]], "relaxed_in": "r²SCAN+rVV10", "starting_structure": "a calculated one from the Alexandria database"}, "values": {"sites": {"Rb": {"Vzz_1e21_V_per_m2": -5.04, "asymmetry": 0.01, "isotope": "87Rb", "quadrupole_coupling_size_MHz": 16.3, "highest_NQR_line_MHz": 8.14}, "Na": {"Vzz_1e21_V_per_m2": 0.32, "asymmetry": 0.16, "isotope": "23Na", "quadrupole_coupling_size_MHz": 0.815, "highest_NQR_line_MHz": 0.409}, "Mg": {"Vzz_1e21_V_per_m2": 0.151, "asymmetry": 0.0, "isotope": "25Mg", "quadrupole_coupling_size_MHz": 0.726, "highest_NQR_line_MHz": 0.218}, "Br1": {"Vzz_1e21_V_per_m2": 1.76, "asymmetry": 0.0, "Vzz_axis": "along c", "isotope": "79Br", "quadrupole_coupling_size_MHz": 13.1, "highest_NQR_line_MHz": 6.56}, "Br2": {"Vzz_1e21_V_per_m2": 7.91, "asymmetry": 0.22, "Vzz_axis": "towards a neighbouring Mg", "isotope": "79Br", "quadrupole_coupling_size_MHz": 59.0, "highest_NQR_line_MHz": 29.7}}}, "ground_state": {"method": "r²SCAN+rVV10", "program": "dft", "energy_above_hull_meV_per_atom": 42, "magnetic_order": "none"}, "notes_on_the_results": {"notes": ["By Löwdin's projections, Br1's p orbital along the axis of Vzz holds 1.92 electrons, and the two across it 1.93 each on average; Br2's p orbital along the axis of Vzz holds 1.89 electrons, and the two across it 1.93 each on average. These counts move charge from anions to cations, so they compare only between sites with like neighbours, and to about 0.03 electron. In our tests an imbalance of under 0.2 electron followed the gradient poorly."]}, "run_times": {"this_property": ["r²SCAN+rVV10 single point with electric field gradients (15 atoms, 108 k-points): 49 s on 4 vCPUs (Intel Xeon).", "r²SCAN+rVV10 single point (15 atoms, 108 k-points): 64 s on 4 vCPUs (Intel Xeon).", "Together these used 7.5 vCPU-minutes."]}}